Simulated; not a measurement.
{"formula": "Th2Ni4ZnSi3", "space_group": "P-4m2", "property": "relaxed structure and formation energy", "method": {"name": "r²SCAN", "program": "our DFT code", "known_error": "On alloys and other crystals with few anions or none in our tests, it missed measured formation enthalpies by 0.05 eV per atom and volumes by 1.5% on average. Its competing phases and elements may have used any of our builds. Put on one zero, their energies agreed within 0.13 meV per atom in nine of ten, but about one magnetic run in fifty ended in another state."}, "notes": ["A learned potential took the relaxation's first steps, and DFT finished it. No distortion of lower symmetry was looked for, except any that an order of spins or orbitals brings, so the crystal may be unstable against one.", "The values with spin–orbit coupling rest on a further run, with no atom moved. All the others leave it out. In our tests on ThN and ThTe, the coupling raised the formation energy by 0.01 eV per atom in our DFT code, but by 0.06 and 0.03 in VASP.", "The hull is built from a list of measured and predicted phases of these elements, in the same method. Most of those were relaxed by a learned potential and then loosely by DFT, which in a few left the potential's cell as it was.", "In our tests the cohesive energies of 22 transition metals missed by 0.4 eV per atom on average, and a compound carries its elements' errors in proportion.", "In our tests the cohesive energies of Th to Cm missed by up to 1 eV per atom.", "The states at the Fermi level are averaged over about 0.1 eV.", "A label such as Ni1 counts that element's sites, in the structure's order.", "The formation energy is relative to fcc Th, ferromagnetic fcc Ni, hcp Zn and diamond Si.", "Our list of phases has no other structure of this formula, so none was compared.", "Thorium has no stable isotope, so this crystal is radioactive."], "values": {"formation_energy_eV_per_atom": -0.758, "energy_above_hull_meV_per_atom": 0, "cohesive_energy_eV_per_atom": 5.36, "band_gap_eV": 0.0, "states_at_fermi_level_per_eV_per_atom": 0.65, "unenhanced_sommerfeld_coefficient_mJ_per_K2_per_mol_of_atoms": 1.53, "density_g_per_cm3": 8.91, "volume_Å3_per_atom": 15.82, "magnetic_order": "none", "formation_energy_with_spin_orbit_eV_per_atom": -0.764, "band_gap_with_spin_orbit_eV": 0.0, "states_at_fermi_level_with_spin_orbit_per_eV_per_atom": 0.62, "dimensions_of_bonding": 3, "is_polar": false, "nearest_neighbours_Å": {"Ni–Si": 2.34, "Ni–Zn": 2.38, "Th–Ni": 3.09}, "neighbours": {"Th": "8 Ni (4 at 3.09 and 4 at 3.12 Å), 6 Si (4 at 3.09 and 2 at 3.18 Å) and 2 Zn at 3.18 Å [1 more Si at 3.52 Å]", "Ni1 and Ni2": "4 Si at 2.36 Å, 4 Ni at 2.88 Å and 4 Th at 3.09 Å", "Ni3": "3 Si (1 at 2.34 and 2 at 2.38 Å), 2 Zn at 2.38 Å and 4 Th at 3.12 Å", "Zn": "4 Ni at 2.38 Å, 4 Si at 2.88 Å and 4 Th at 3.18 Å", "Si1": "4 Ni at 2.38 Å, 4 Zn at 2.88 Å and 4 Th at 3.18 Å [distorted cuboctahedron]", "Si2": "5 Ni (1 at 2.34 and 4 at 2.36 Å) and 4 Th at 3.09 Å [1 more Th at 3.52 Å]"}, "shortest_distances_of_other_pairs_Å": {"Si–Si": 3.74}, "lowest_mixture_of_other_formulas": [{"formula": "ThNi2Si2", "space_group": "P4/nmm", "share_of_atoms": 0.611, "formation_energy_eV_per_atom": -0.87, "structure_is_by_analogy": true}, {"formula": "ThNi2Zn3", "space_group": "P6/mmm", "share_of_atoms": 0.2, "formation_energy_eV_per_atom": -0.393, "structure_is_from": "OQMD"}, {"formula": "Th3Ni4Si4", "space_group": "Immm", "share_of_atoms": 0.122, "formation_energy_eV_per_atom": -0.864, "structure_is_by_analogy": true}, {"formula": "ThNi4Si", "space_group": "Cmmm", "share_of_atoms": 0.067, "formation_energy_eV_per_atom": -0.605, "structure_is_by_analogy": true}], "energy_above_that_mixture_meV_per_atom": -2}, "structure": {"cell": {"a": 4.072, "c": 9.542}, "sites": [["Th", "2g", 0, 0.5, 0.2436], ["Ni", "1a", 0, 0, 0], ["Ni", "1b", 0.5, 0.5, 0], ["Ni", "2g", 0, 0.5, 0.63], ["Zn", "1c", 0.5, 0.5, 0.5], ["Si", "1d", 0, 0, 0.5], ["Si", "2g", 0, 0.5, 0.8749]], "relaxed_in": "r²SCAN", "before_relaxation": {"source": "a calculated one from the Alexandria database", "space_group": "P-4m2", "cell": {"a": 4.093, "c": 9.597}, "sites": [["Th", "2g", 0, 0.5, 0.2438], ["Ni", "1a", 0, 0, 0], ["Ni", "1b", 0.5, 0.5, 0], ["Ni", "2g", 0, 0.5, 0.632], ["Zn", "1c", 0.5, 0.5, 0.5], ["Si", "1d", 0, 0, 0.5], ["Si", "2g", 0, 0.5, 0.8748]]}}, "notes_on_the_results": {"notes": ["The ThNi₂Si₂ in the mixture lies 14 meV per atom below a measured form, which is in space group I4/mmm (COD 2310521).", "No lower state came from starting with parallel or opposed spins. The first, coarse run had moments, which died in the relaxation."]}, "run_times": {"relaxation_and_ground_state": ["The learned potential PET-OMat, first guess at the structure, which DFT may not use (10 atoms): 7 s on 4 vCPUs (AMD EPYC).", "Our DFT code, r²SCAN single point, 10 runs: from 7 s (10 atoms, 196 k-points, light settings) to 30 s (20 atoms, 98 k-points, spin-polarised, light settings) on 4 vCPUs (AMD EPYC), summing to 2.3 min.", "Our DFT code, r²SCAN single point, 2 runs (20 atoms, spin-polarised, light settings): 16 s (108 k-points) and 18 s (128 k-points) on 16 vCPUs (AMD EPYC).", "Our DFT code, r²SCAN relaxation, 3 runs (10 atoms): from 8 s (576 k-points, 3 steps) to 18 s (256 k-points, spin-polarised, 5 steps) on 16 vCPUs (AMD EPYC), summing to 42 s.", "Our DFT code, r²SCAN single point with band energies (10 atoms, 294 k-points, bands at 148 k-points): 7 s on 16 vCPUs (AMD EPYC).", "Our DFT code, r²SCAN single point with density of states (10 atoms, 147 k-points, 1,176-point k-mesh for the density of states): 16 s on 4 vCPUs (AMD EPYC).", "Our DFT code, r²SCAN+SOC single point with density of states (10 atoms, 147 k-points, 1,176-point k-mesh for the density of states): 17 s on 16 vCPUs (AMD EPYC).", "Together these used 38 vCPU-minutes."]}}